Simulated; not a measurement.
{"film": "amorphous In–Ga oxide (In:Ga = 1:5)", "defect": "an oxygen vacancy", "method": "Plane-wave PAW DFT in VASP 6.6.1, with the potentials In_d, Ga_d_GW, Zn, O and H, at 450 eV, in a periodic amorphous cell of about 72 metal atoms, made self-consistent at the one k-point (¼, ¼, ¼). Each run begins with a rough one in PBEsol, which in a charged cell gives a BRMIX warning, as it starts from neutral atoms. Every run is a single point at a structure that r²SCAN relaxed in our DFT code, in a cell that a learned potential had quenched. A defect's structure is a minimum from a search about one site. It needn't be the lowest there, nor its charge the stable one. The cell has one defect for about 100 O, and a uniform background cancels any charge. Its O are matched to the perfect film's by the least movement, which also names any vacant site, and a distance from the defect is from the nearest of that site and its H. r²SCAN and LAK are meta-GGAs, and HSE06 is a screened hybrid. A quadrupole coupling, as NMR sees it, is C_Q = eQV_zz/h, where V_zz is the largest principal value in size of the electric field gradient at the nucleus, with the atoms at rest and no spin. η is that tensor's asymmetry, from 0 to 1, and near 1 the sign of C_Q means little. Q is 2.85783 for ²H, −25.58 for ¹⁷O, 772 for ¹¹⁵In, 107 for ⁷¹Ga and 122 for ⁶⁷Zn, in mb (Pyykkö, Mol. Phys. 116, 1328, 2018), the last good to 8%. The cores are frozen, so their polarisation is left out. The atoms described are any H, any hydroxyl's O, the nearest metal to any H on metal and, where electrons are trapped, the nearby metal or pair of metals whose spheres gain most s electrons in r²SCAN. Beside an H, those must also match the metals that hold the electrons in our DFT code. If that leaves no O or no metal, the most changed one is added, which is that within 4 Å whose 1s level the defect moves most, up or down. In, Ga and Zn count as bonded to O within 2.65, 2.35 and 2.5 Å, and to H within 2.45, 2.2 and 2.25, and H to O within 1.3.", "film's_making": "The film is modelled by 8 cubic, periodic and stoichiometric cells of 180 atoms, with no surface and no hydrogen of their own. A learned potential cooled each from a melt, at 10 K/ps from 1,900 to 700 K, at no pressure. r²SCAN relaxed the cells to zero pressure, though a cube keeps a shear stress of about 1 GPa, and aged them: it put a vacancy (neutral, and +2) or a proton at each O, or a hydride beside each metal atom, relaxed, undid that and relaxed again, and kept any form that was over 0.04 eV lower with no O–O or metal–metal bond. A wider search can still find lower ones. A sputtered or ALD film isn't made so, and its structure may differ.", "known_errors": "Against PySCF's r²SCAN with all electrons in 11 small molecules, the gradients at In, Ga and Zn were on average 10 to 12% too small with the usual potentials, and 2 to 4% with semicore ones, which free the next s and p shells. With either they were about 4% too small at O, and 3% too large at H. In four cells of amorphous InGaZnO₄, semicore potentials raised In's by 10%, Ga's by 9% and Zn's by 4%. No value here is corrected for that. In five defects' cells with the usual potentials, a cutoff of 600 eV or four k-points moved an element's in r²SCAN by under 1% on average. No larger cell was tried, and no second code has repeated a film.", "lab_check": "Against seven measured couplings of Zn, Ga and O in crystalline oxides and hydroxides, r²SCAN's median miss was 20%, which misses our bar of 15%, LAK's 20% and HSE06's 18%. r²SCAN's were 20 to 26% too small at three Ga, 43% at the one Zn, and up to 17% too large at three O. With semicore potentials, which we tried afterwards, its median miss was 18%. We found none at In or H, or in a film.", "series": "Quadrupole couplings: oxygen vacancies in amorphous In–Ga oxide (In:Ga = 1:5)", "cell": {"name": "cell 7, site 85", "atoms_with_no_defect": "In12 Ga60 O108", "side_Å": 12.94, "film's_density_g/cm³": 5.5}, "charge": "+2", "metals_about_the_vacant_site_in_the_perfect_film": "InGa2", "atoms_within_4_Å_of_the_defect_or_described_below,_by_their_numbers_in_this_cell,_xyz_in_Å": "the vacant site: 0.00 0.00 0.00; In 2: 0.78 1.40 1.62; O 162: -1.18 1.64 -1.25; O 140: 2.33 0.64 0.50; O 127: -1.30 1.54 1.49; Ga 65: -2.37 0.93 0.05; O 160: -1.54 -2.25 0.85; Ga 56: 2.57 0.24 -1.27; Ga 38: 0.02 -3.07 0.24; O 103: -2.92 -0.43 -1.09; O 141: -0.75 -2.72 -1.46; O 166: 0.77 3.11 0.33; O 143: 1.67 1.44 -2.40; O 75: 1.82 -2.73 0.29; Ga 49: -0.15 1.87 -2.76; O 115: -0.09 0.47 3.37; Ga 13: -2.55 -2.27 -0.96; Ga 40: -2.02 0.31 2.91; O 152: -3.25 -0.08 1.50; O 112: 2.57 -1.37 -2.11", "about_this_form": ["The film doesn't go back once this defect is undone, so its changes include a lasting rearrangement."], "nuclei": [{"nucleus": "¹⁷O of atom 162", "is": "the most changed O within 4 Å", "neighbours_(and_how_many_O_each_metal_has)": "Ga at 1.85 Å (4 O), Ga at 1.90 Å (5 O), In at 2.10 Å (6 O)", "from_the_defect_Å": 2.37, "in_the_perfect_film": "Ga at 1.90 Å (4 O), Ga at 1.93 Å (4 O), Ga at 2.12 Å (5 O), In at 2.20 Å (6 O)", "moved_from_there_Å": 0.62, "in_the_perfect_film_in_r²SCAN": {"C_Q_MHz": 3.14, "η": 0.09}, "C_Q_MHz": {"r²SCAN": 5.32, "LAK": 4.98, "HSE06": 5.55}, "η": {"r²SCAN": 0.8, "LAK": 0.8, "HSE06": 0.79}}, {"nucleus": "⁷¹Ga of atom 56", "is": "the most changed metal within 4 Å", "neighbours": "O at 1.81, 1.83, 1.88 and 2.07 Å; nearest metal Ga at 2.84 Å", "from_the_defect_Å": 2.88, "in_the_perfect_film": "O at 1.85, 1.85, 1.90 and 1.94 Å; nearest metal In at 2.98 Å", "moved_from_there_Å": 1.0, "in_the_perfect_film_in_r²SCAN": {"C_Q_MHz": -16.5, "η": 0.85}, "C_Q_MHz": {"r²SCAN": 35.1, "LAK": 35.2, "HSE06": 36.2}, "η": {"r²SCAN": 0.65, "LAK": 0.64, "HSE06": 0.65}}], "other_atoms_within_4_Å": {"columns": "the atom (and its neighbours), its distance from the defect in Å, C_Q in MHz in the perfect film in r²SCAN, the same here in r²SCAN, LAK and HSE06, and η here in r²SCAN", "rows": ["In 2 (5 O, was 6 O) 2.28 225 -193 -189 -203 0.46", "O 140 (InGa2) 2.47 5.67 6.32 6.04 6.47 0.44", "O 127 (InGa3, was In2Ga2) 2.50 -4.95 1.93 1.89 1.96 0.60", "Ga 65 (5 O) 2.55 23.1 35.9 36.2 36.8 0.30", "O 160 (Ga3) 2.86 4.68 4.09 3.73 4.33 0.52", "Ga 38 (4 O, was 5 O) 3.08 -25.5 -23.3 -23.3 -24.1 0.55", "O 103 (Ga3) 3.15 5.05 6.07 5.61 6.31 0.14", "O 141 (Ga3) 3.17 4.72 4.81 4.31 5.08 0.53", "O 166 (In3Ga, was In2Ga) 3.22 -3.37 -3.17 -3.04 -3.20 0.39", "O 143 (Ga3) 3.26 6.71 6.70 6.38 6.87 0.63", "O 75 (Ga3) 3.29 5.37 5.41 5.02 5.61 0.27", "Ga 49 (4 O) 3.34 21.9 -15.9 -15.9 -16.6 0.45", "O 115 (In3Ga) 3.41 -2.19 1.74 1.80 1.69 0.72", "Ga 13 (5 O) 3.54 10.8 7.2 7.1 7.5 0.87", "Ga 40 (5 O, was 4 O) 3.56 22.1 17.8 17.7 18.1 0.67", "O 152 (Ga3) 3.58 6.51 5.69 5.45 5.79 0.48", "O 112 (Ga3) 3.60 5.35 6.05 5.67 6.24 0.43"]}, "run_times": ["r²SCAN ground state, with core levels and field gradients, in VASP, 2 runs (179 to 180 atoms): 568 to 709 s each on 16 vCPUs (Intel Xeon).", "LAK ground state, with core levels and field gradients, in VASP (179 atoms): 825 s on 16 vCPUs (AMD EPYC).", "HSE06 ground state, with core levels and field gradients, in VASP (179 atoms): 3,417 s on 16 vCPUs (AMD EPYC)."]}